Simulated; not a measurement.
{"formula": "KSr2YBr8", "space_group": "P2/m", "property": "electric field gradients and quadrupole couplings", "method": {"name": "r²SCAN+rVV10", "program": "dft", "known_error": "In our tests on 74 crystals, 83 quadrupole couplings of various elements lay typically 10% from the measured ones, and within 25% four times in five, though small ones can be far off."}, "notes": ["The gradients are for atoms at rest. Vzz is the tensor's principal value of largest size. A coupling is the size of eQVzz/h, for the isotope's tabulated quadrupole moment Q (Stone, IAEA, INDC(NDS)-0833, 2021). A site's number counts its element's sites in the structure's order.", "The remaining notes are on the crystal's structure and ground state.", "The gap of a halide in r²SCAN+rVV10 is typically 25 to 35% too narrow, by our tests."], "caution": "Some of these results are doubtful; see the notes after them.", "values": {"sites": {"K": {"Vzz_1e21_V_per_m2": 1.38, "asymmetry": 0.99, "isotope": "39K", "quadrupole_coupling_size_MHz": 2.02, "highest_NQR_line_MHz": 1.16}, "Sr": {"Vzz_1e21_V_per_m2": -1.97, "asymmetry": 0.84, "isotope": "87Sr", "quadrupole_coupling_size_MHz": 14.5, "highest_NQR_line_MHz": 2.28}, "Y": {"Vzz_1e21_V_per_m2": 3.77, "asymmetry": 0.02}, "Br1": {"Vzz_1e21_V_per_m2": 5.25, "asymmetry": 0.84, "Vzz_axis": "along b", "isotope": "79Br", "quadrupole_coupling_size_MHz": 39.2, "highest_NQR_line_MHz": 21.8}, "Br2": {"Vzz_1e21_V_per_m2": 12.6, "asymmetry": 0.88, "Vzz_axis": "towards a neighbouring Y", "isotope": "79Br", "quadrupole_coupling_size_MHz": 93.9, "highest_NQR_line_MHz": 52.7}, "Br3": {"Vzz_1e21_V_per_m2": 11.1, "asymmetry": 0.49, "Vzz_axis": "at 13° to its shortest bond (to Y)", "isotope": "79Br", "quadrupole_coupling_size_MHz": 83.2, "highest_NQR_line_MHz": 43.2}}}, "structure": {"cell": {"a": 6.713, "b": 9.208, "c": 7.043, "beta": 89.88}, "sites": [["K", "1a", 0, 0, 0], ["Sr", "2l", 0.5, 0.2488, 0.5], ["Y", "1b", 0, 0.5, 0], ["Br", "2m", 0.2538, 0, 0.6326], ["Br", "2n", 0.2392, 0.5, 0.6647], ["Br", "4o", 0.243, 0.2833, 0.1465]], "relaxed_in": "r²SCAN+rVV10", "starting_structure": "a calculated one from the Alexandria database"}, "ground_state": {"method": "r²SCAN+rVV10", "program": "dft", "energy_above_hull_meV_per_atom": 61, "magnetic_order": "none"}, "notes_on_the_results": {"notes": ["By Löwdin's projections, Br1's p orbital along the axis of Vzz holds 1.82 electrons, and the two across it 1.86 each on average; Br2's p orbital along the axis of Vzz holds 1.75 electrons, and the two across it 1.85 each on average; Br3's p orbital along the axis of Vzz holds 1.76 electrons, and the two across it 1.87 each on average. These counts move charge from anions to cations, so they compare only between sites with like neighbours, and to about 0.03 electron. In our tests an imbalance of under 0.2 electron followed the gradient poorly.", "Where the asymmetry is near 1, Vzz's sign and axis say little."]}, "run_times": {"this_property": ["r²SCAN+rVV10 single point with electric field gradients (12 atoms, 96 k-points): 13 s on 16 vCPUs (Intel Xeon).", "r²SCAN+rVV10 single point (12 atoms, 96 k-points): 11 s on 16 vCPUs (Intel Xeon).", "Together these used 6.4 vCPU-minutes."]}}